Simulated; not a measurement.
{"formula": "V6NiIr", "space_group": "Pm-3", "property": "optical response and colour of a metal", "method": {"name": "r²SCAN", "program": "dft", "known_error": "In our tests on 21 metals, its reflectance near 633 nm missed the measured one by 4 percentage points in the median, but by 19 to 28 in copper, TiN and AuAl₂, and in an earlier test by 38 in VN."}, "notes": ["The spectrum is that of independent particles, without local fields or spin–orbit coupling. The free electrons' damping isn't calculated, but taken as 0.1 eV. The transitions between bands are smeared by 0.1 eV, and their lifetimes, which would smooth peaks and dips, are left out.", "A reflectance is a flat surface's at normal incidence, and the colour is that of its mirror reflection in daylight. They and ε are means over polarisations. The film is free-standing and has that mean ε, and the sunlight is AM1.5G. The sphere is far smaller than the wavelength, and a value for a range is a mean over photon energy.", "The lowest plasmon is taken as the first energy at which ε₁ rises through zero with an ε₂ under 2, or under 5 if that zero is sharp. The strongest peak of energy loss can lie far higher. Over 8 eV ε₁ often grazes zero, so the plasmon can be many eV wide, and another zero could have counted. Its energy hasn't been tested against measurement."], "values": {"unscreened_plasma_energy_of_free_electrons_eV": 2.85, "lowest_plasmon_eV": 11.39, "interband_onset_eV": null, "reflectance_percent": {"450 nm": 62, "550 nm": 66, "633 nm": 68, "650 nm": 68}, "permittivity_at_633_nm": {"ε1": -10, "ε2": 37}, "interband_ε2": {"0.5 eV": 106, "0.75 eV": 79, "1 eV": 63, "1.25 eV": 63, "1.5 eV": 56, "2 eV": 36, "3 eV": 19, "5 eV": 9.4}, "plasmonic_quality_−ε1/ε2_at_633_nm": 0.27, "colour_CIELAB": {"L*": 85, "a*": 1, "b*": 4, "C*": 4}, "sunlight_absorbed_by_an_opaque_piece_percent": 33, "daylight_through_a_10_nm_film_percent": 13, "absorption_of_a_small_sphere_in_water_um2_per_um3": {"400 to 700 nm": 10, "700 to 1350 nm": 2.4}, "mean_interband_ε2_from_800_to_2500_nm": 70}, "structure": {"cell": {"a": 4.701}, "sites": [["V", "6f", 0.2466, 0, 0.5], ["Ni", "1a", 0, 0, 0], ["Ir", "1b", 0.5, 0.5, 0.5]], "relaxed_in": "r²SCAN", "starting_structure": "a calculated one, made by putting other elements into a structure from the Materials Project or the Crystallography Open Database and relaxing it with the learned potential PET-OMat"}, "ground_state": {"method": "r²SCAN", "program": "dft", "energy_above_hull_meV_per_atom": 11, "magnetic_order": "none"}, "notes_on_the_results": {"notes": ["The mean ε₁ first rises through zero at 0.57 eV, but with an ε₂ of 94 that is too damped to count as a plasmon. The lowest zero that is sharp, or has little loss, is the plasmon at 11.39 eV.", "The mean ε₂ of the transitions between bands is already over 1 at 0.3 eV, the lowest energy that is looked at, so no onset is given. A clear window, in which it stays under 1 just above the plasmon, is looked for only where the plasmon lies under 5 eV.", "The absorption of a small sphere of it in water has no strong, clear peak between 0.5 and 5 eV, but rises to 50 μm² per μm³ by 5 eV. The sphere's plasmon needs ε₁ near −3.5 and a small ε₂."]}, "run_times": {"this_property": ["r²SCAN single point with independent-particle optics (8 atoms, 9×9×9 k-mesh, 74 empty bands, k·p interpolation between the k-points): 7.7 min on 4 vCPUs (AMD EPYC)."]}}